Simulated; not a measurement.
{"formula": "Fe3PdN", "space_group": "Pm-3m", "property": "core-level shift in X-ray photoemission", "of": {"line": "Pd 3d", "reference": "palladium, in space group 225"}, "method": {"name": "r²SCAN without spin–orbit coupling, with a core electron lifted to the Fermi level on one atom in a supercell of 40 atoms, and the valence electrons relaxed (ΔSCF). Our own script subtracts the reference crystal's result", "program": "VASP 6.6.1", "known_error": "Our only tests on magnets were ten lines of Fe, Co, Ni, NiO, Co₃Sn₂S₂, CuBi₂O₄ and VN (to which r²SCAN gives moments), of which divalent Cu's lay 1.5 eV below the measured one, and the others from 0.7 below to 0.4 above, while in ionic oxides without moments most lines were about 1 eV too high."}, "notes": ["A positive shift is a higher binding energy than the reference's. The initial-state part is from the level's depth in the ground state, and the screening part is positive where the hole is screened less well than in the reference. Satellites, vibrations and surfaces are left out.", "The level's depth is from the crystal's own cell, and the screening part from two runs of the supercell with the same settings, with the hole and without. There the hole's atom is a species of its own, and the others may have softer PAW files.", "The reference was calculated at its measured structure.", "The remaining notes are on the crystal's structure and ground state.", "r²SCAN can give a metal moments that are too large, or that the real one lacks, and can choose the wrong order."], "structure": {"cell": {"a": 3.846}, "sites": [["Fe", "3c", 0, 0.5, 0.5], ["Pd", "1a", 0, 0, 0], ["N", "1b", 0.5, 0.5, 0.5]], "relaxed_in": "r²SCAN", "starting_structure": "a calculated one from the Materials Project"}, "values": {"binding_energy_from_the_fermi_level_eV": 336.32, "binding_energy_shift_eV": 1.24, "initial_state_part_eV": 0.74, "screening_part_eV": 0.5, "counted_from": "the Fermi level", "reference_counted_from": "the Fermi level"}, "ground_state": {"method": "r²SCAN", "program": "our DFT code", "energy_above_hull_meV_per_atom": 0, "magnetic_order": "ferromagnetic"}, "notes_on_the_results": {"notes": ["The spins were started in the crystal's ferromagnetic order. The reference, palladium, is calculated with no moments allowed, so any shift includes what the moments themselves do. The calculated moment on Pd, if it is real, would split the line into a multiplet. That is left out, since the level is averaged over both spins, so a spectrum's tallest peak may lie elsewhere. The hole changes its atom's valence moment from 0.4 to 0.0 μB. A real line then has satellites, and this is the energy of its best screened part."]}, "run_times": {"this_property": ["VASP, r²SCAN ground state with its core levels, 2 runs: 15 s (1 atom, 24×24×24 k-mesh) and 79 s (5 atoms, 1,458 k-points, spin-polarised) on 16 vCPUs (AMD EPYC).", "VASP, r²SCAN ΔSCF core-level binding energy from a ground state and a core-hole run, 2 runs: 4.9 min (27 atoms, 4×4×4 k-mesh) and 32 min (40 atoms, 54 k-points, spin-polarised) on 16 vCPUs (AMD EPYC).", "Together these used 10 vCPU-hours.", "Its runs, timed or not, include those on its reference."]}}